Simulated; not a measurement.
{"formula": "Y8Te4Se3S", "space_group": "R-3m", "property": "optical response and colour of a metal", "method": {"name": "r²SCAN+rVV10", "program": "dft", "known_error": "In our tests on 21 metals, its reflectance near 633 nm missed the measured one by 4 percentage points in the median, but by 19 to 28 in copper, TiN and AuAl₂, and in an earlier test by 38 in VN."}, "notes": ["The spectrum is that of independent particles, without local fields or spin–orbit coupling. The free electrons' damping isn't calculated, but taken as 0.1 eV. The transitions between bands are smeared by 0.1 eV, and their lifetimes, which would smooth peaks and dips, are left out.", "A reflectance is a flat surface's at normal incidence, and the colour is that of its mirror reflection in daylight. They and ε are means over polarisations. The film is free-standing and has that mean ε, and the sunlight is AM1.5G. The sphere is far smaller than the wavelength, and a value for a range is a mean over photon energy. The dip is the lowest clear local minimum from 390 to 750 nm, and its place is only rough.", "The lowest plasmon is taken as the first energy at which ε₁ rises through zero with an ε₂ under 2, or under 5 if that zero is sharp. The strongest peak of energy loss can lie far higher. Over 8 eV ε₁ often grazes zero, so the plasmon can be many eV wide, and another zero could have counted. Its energy hasn't been tested against measurement."], "values": {"unscreened_plasma_energy_of_free_electrons_eV": 2.39, "least_unscreened_plasma_energy_over_polarisations_eV": 1.42, "polarisation_of_plasmon_and_onset": "across c", "lowest_plasmon_eV": 16.39, "interband_onset_eV": null, "reflectance_percent": {"450 nm": 23, "550 nm": 41, "633 nm": 50, "650 nm": 52}, "permittivity_at_633_nm": {"ε1": -3.1, "ε2": 9.9}, "dip_in_reflectance": {"wavelength_nm": 400, "reflectance_percent": 18}, "interband_ε2": {"0.5 eV": 68, "0.75 eV": 25, "1 eV": 18, "1.25 eV": 12, "1.5 eV": 14, "2 eV": 9.4, "3 eV": 3.6, "5 eV": 7.7}, "plasmonic_quality_−ε1/ε2_at_633_nm": 0.31, "colour_CIELAB": {"L*": 70, "a*": 3, "b*": 24, "C*": 25}, "sunlight_absorbed_by_an_opaque_piece_percent": 49, "daylight_through_a_10_nm_film_percent": 51, "width_of_hyperbolic_range_eV": 0.3, "absorption_of_a_small_sphere_in_water_um2_per_um3": {"400 to 700 nm": 30, "700 to 1350 nm": 8.5}, "mean_interband_ε2_from_800_to_2500_nm": 23}, "structure": {"cell": {"a": 8.31, "c": 20.818}, "sites": [["Y", "6c", 0, 0, 0.2384], ["Y", "18h", 0.1593, 0.8407, 0.5698], ["Te", "3a", 0, 0, 0], ["Te", "9e", 0.5, 0, 0], ["Se", "9d", 0.5, 0, 0.5], ["S", "3b", 0, 0, 0.5]], "relaxed_in": "r²SCAN+rVV10", "starting_structure": "a calculated one from the Alexandria database"}, "ground_state": {"method": "r²SCAN+rVV10", "program": "dft", "energy_above_hull_meV_per_atom": 39, "magnetic_order": "none"}, "notes_on_the_results": {"notes": ["The free electrons' plasma energy is 2.39 eV (2.7 across c and 1.4 along c). The plasmon is given for light polarised across c, where the crystal conducts best. That polarisation's ε₁ first rises through zero at 2.41 eV, but with an ε₂ of 3.6 that is too damped to count as a plasmon. With such a loss a zero counts only if its width is under a fifth of its energy, and this one's width is 1.04 eV. The lowest zero that is sharp, or has little loss, is the plasmon at 16.39 eV.", "Up to 8 eV, the mean ε₂ of the transitions between bands has a local peak of 8.1 at 5.5 eV. For light polarised across c, the ε₂ of the transitions between bands is already over 1 at 0.3 eV, the lowest energy that is looked at, so no onset is given. A clear window, in which it stays under 1 just above the plasmon, is looked for only where the plasmon lies under 5 eV.", "At 633 nm, depending on the polarisation, it reflects 47% across c and 56% along c, a contrast of 9 points.", "Between 0.5 and 5 eV, a small sphere of it in water absorbs with its most prominent peak at 2.24 eV, where its cross-section for each volume is 37 μm² per μm³ and ε is −1.3 + 4.2i for the polarisation that absorbs most. The sphere's plasmon needs ε₁ near −3.5 and a small ε₂.", "From 1.08 eV to 1.38 eV the crystal is hyperbolic: ε₁ is negative for one polarisation and positive for another, and in both larger in size than ε₂. The loss matters least at 1.28 eV, where ε is −15 + 11i across c and 25 + 17i along c. Its lower end is set by the negative ε₁, and just beyond it ε is −21 + 21i across c. Its upper end is set by the positive ε₁, and just beyond it ε is 23 + 23i along c."]}, "run_times": {"this_property": ["r²SCAN+rVV10 single point with independent-particle optics (16 atoms, 196 k-points, 258 bands, k·p interpolation between the k-points): 52 s on 16 vCPUs (AMD EPYC)."]}}